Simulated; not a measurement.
{"formula": "Tl2Hg3S4", "space_group": "C2/c", "property": "surface energy and band edges", "of": {"face": "(2 0 -1)", "termination": "S, with Hg at 0.81 Å and Tl at 1.77 Å beneath it as cut"}, "method": {"name": "r²SCAN+rVV10 on a slab, with HSE06 for the band edges that are marked so", "program": "dft", "known_error": "In our tests on ten faces, ionisation energies were on average 0.4 eV off in HSE06 and 0.8 in r²SCAN, and up to 1.1 and 1.7 too low (MgO), and seven faces' affinities 0.3 and 0.4 eV off on average, and up to 0.9 and 1.2; the surface energy is untested."}, "notes": ["The cut isn't flat, but goes round some atoms.", "The slab is bare and stoichiometric. A learned potential (PET-OMat) chose its cut and starting positions, from which r²SCAN+rVV10 relaxed it, with its middle held. A reconstruction may have been missed.", "The remaining notes are on the crystal's structure and ground state.", "The gap in r²SCAN+rVV10 is typically 20 to 30% too narrow, by our tests."], "values": {"surface_energy_J_per_m2": 0.43, "ionisation_energy_eV": 5.73, "electron_affinity_eV": 3.96, "ionisation_energy_hse06_eV": 5.95, "electron_affinity_hse06_eV": 3.64, "gap_at_face_eV": 1.77, "tensile_surface_stress_averaged_over_directions_N_per_m": 0.4, "outer_atoms_move_out_from_slab_middle_A": {"S": -0.03}}, "structure": {"cell": {"a": 11.538, "b": 6.734, "c": 12.999, "beta": 114.91}, "sites": [["Tl", "8f", 0.1744, 0.0786, 0.0499], ["Hg", "4e", 0, 0.125, 0.25], ["Hg", "8f", 0.059, 0.3869, 0.6527], ["S", "8f", 0.0888, 0.3516, 0.4265], ["S", "8f", 0.1804, 0.1117, 0.7556]], "relaxed_in": "r²SCAN+rVV10", "starting_structure": "a measured one from the Crystallography Open Database", "slab": {"atoms": 54, "thickness_A": 17.3, "surface_cell": {"a": 6.73, "b": 12.26, "gamma": 105.9}}}, "ground_state": {"method": "r²SCAN+rVV10", "program": "dft", "energy_above_hull_meV_per_atom": 0, "magnetic_order": "none"}, "notes_on_the_results": {"notes": ["The cut breaks 7.6 Tl–S (2.94 to 3.16 Å) bonds per nm², besides 7.6 Hg–S (3.11 to 3.12 Å) and 1.3 Tl–Tl (3.46 Å) contacts, for the two new faces together.", "The values leave out spin–orbit coupling, which takes the crystal's gap from 1.77 to 1.76 eV, and can move both band edges.", "Another cut of this face gives 0.43 J/m²."]}, "run_times": {"this_property": ["The learned potential PET-OMat, first guess at the structure, which DFT may not use (18 atoms): 10 s on 4 vCPUs (AMD EPYC).", "The learned potential PET-OMat, screening and relaxations of candidate slabs, 3 runs (at most 128 atoms): from 92 s (1 face) to 10 min (17 faces) on 16 vCPUs, summing to 14 min.", "r²SCAN+rVV10 relaxation in a fixed cell (18 atoms, 9 k-points, cell with vacuum, 5 steps): 22 s on 4 vCPUs (AMD EPYC 9R45).", "r²SCAN+rVV10 relaxation in a fixed cell (36 atoms, 9 k-points, cell with vacuum, 5 steps): 4 s on one H100 GPU.", "r²SCAN+rVV10 single point, 4 runs: from 10 s (18 atoms, 9 k-points, cell with vacuum) to 48 s (36 atoms, 9 k-points, cell with vacuum) on 4 vCPUs, summing to 1.8 min.", "r²SCAN+rVV10 single point with band energies, 4 runs (cell with vacuum): from 24 s (36 atoms, 9 k-points, bands at 20 k-points) to 77 s (72 atoms, 6 k-points, bands at 14 k-points) on 16 vCPUs (AMD EPYC), summing to 3.8 min.", "r²SCAN+rVV10 single point with band energies (18 atoms, 24 k-points, bands at 1 k-point): 29 s on 4 vCPUs (Intel Xeon).", "HSE06 single point with band energies (18 atoms, 24 k-points, bands at 3 k-points): 19 s on 16 vCPUs (AMD EPYC).", "r²SCAN+rVV10 single point, 3 runs: from 18 s (18 atoms, 4 k-points, cell with vacuum) to 40 s (36 atoms, 2 k-points, cell with vacuum) on 4 vCPUs (Intel Xeon), summing to 76 s.", "r²SCAN+rVV10 single point, 8 runs (cell with vacuum): from 14 s (36 atoms, 2 k-points) to 29 s (72 atoms, 6 k-points) on 16 vCPUs, summing to 3.2 min.", "HSE06 single point, 4 runs (cell with vacuum): from 31 s (18 atoms, 4 k-points) to 73 s (36 atoms, 2 k-points) on 16 vCPUs, summing to 3.8 min.", "r²SCAN+rVV10 relaxation in a fixed cell, 6 runs (6 k-points, cell with vacuum): from 36 s (36 atoms, 8 steps) to 91 s (54 atoms, 7 steps) on 16 vCPUs, summing to 5.8 min.", "r²SCAN+rVV10 single point with band energies (18 atoms, 15 k-points, bands at 1 k-point): 8 s on 4 vCPUs (AMD EPYC 9R14).", "Together these used 8.4 vCPU-hours and 4 s of an H100.", "These runs were for 4 cuts of its faces together."]}}